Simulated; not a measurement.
{"formula": "LaPd2Sn2", "space_group": "C2/m", "property": "electric field gradients and quadrupole couplings", "method": {"name": "r²SCAN", "program": "our DFT code", "known_error": "In our tests on 74 crystals, 83 quadrupole couplings of various elements lay typically 10% from the measured ones, and within 25% four times in five, though small ones can be far off."}, "notes": ["The gradients are for atoms at rest. Vzz is the tensor's principal value of largest size. A coupling is the size of eQVzz/h, for the isotope's tabulated quadrupole moment Q (Stone, IAEA, INDC(NDS)-0833, 2021).", "Spin–orbit coupling is left out, which can move the gradients at and beside Sn. In our tests it moved some heavy elements' by next to nothing, and Bi's in Bi₂Se₃ by over half.", "The gradient at Pd is what is left of large parts that cancel. In our repeats of gradients over 0.3 × 10²¹ V/m² that passed our other checks, our DFT code's and VASP's sizes differed by over a quarter at 3 of 36 sites of Pd and 12 of 55 of Pt."], "caution": "Some of these results are doubtful; see the notes after them.", "values": {"sites": {"La": {"Vzz_1e21_V_per_m2": -7.06, "asymmetry": 0.37, "Vzz_axis": "at 26° to its shortest bond (to Pd)", "isotope": "139La", "quadrupole_coupling_size_MHz": 35.2, "highest_NQR_line_MHz": 7.43}, "Pd": {"Vzz_1e21_V_per_m2": -2.88, "asymmetry": 0.67, "isotope": "105Pd", "quadrupole_coupling_size_MHz": 45.9, "highest_NQR_line_MHz": 12.8}, "Sn": {"Vzz_1e21_V_per_m2": 12.6, "asymmetry": 0.14}}}, "structure": {"cell": {"a": 6.474, "b": 6.812, "c": 6.015, "beta": 119.35}, "sites": [["La", "2a", 0, 0, 0], ["Pd", "4h", 0, 0.2126, 0.5], ["Sn", "4i", 0.393, 0, 0.728]], "relaxed_in": "r²SCAN", "starting_structure": "a calculated one from the Alexandria database"}, "ground_state": {"method": "r²SCAN", "program": "our DFT code", "energy_above_hull_meV_per_atom": 29, "magnetic_order": "none"}, "notes_on_the_results": {"notes": ["At Pd and Sn, a coarser mesh of k-points may change the gradient by up to a quarter, or by 0.04 × 10²¹ V/m² where it is small.", "The remaining notes are on the crystal's structure and ground state.", "The crystal lies 29 meV per atom above another structure of this formula, one built by analogy with a form of CePd₂Sn₂, in space group P4/nmm."]}, "run_times": {"this_property": ["Our DFT code, r²SCAN single point with electric field gradients, 2 runs (5 atoms): 24 s (1,632 k-points) and 45 s (3,888 k-points) on 16 vCPUs (Intel Xeon)."]}}